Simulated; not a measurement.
{"formula": "Sn4AsTe2Se", "space_group": "P2/m", "property": "optical response and colour of a metal", "method": {"name": "r²SCAN+rVV10", "program": "dft", "known_error": "In our tests on 21 metals, its reflectance near 633 nm missed the measured one by 4 percentage points in the median, but by 19 to 28 in copper, TiN and AuAl₂, and in an earlier test by 38 in VN."}, "notes": ["The spectrum is that of independent particles, without local fields or spin–orbit coupling. The free electrons' damping isn't calculated, but taken as 0.1 eV. The transitions between bands are smeared by 0.1 eV, and their lifetimes, which would smooth peaks and dips, are left out.", "A reflectance is a flat surface's at normal incidence, and the colour is that of its mirror reflection in daylight. They and ε are means over polarisations. The film is free-standing and has that mean ε, and the sunlight is AM1.5G. The sphere is far smaller than the wavelength, and a value for a range is a mean over photon energy.", "The lowest plasmon is taken as the first energy at which ε₁ rises through zero with an ε₂ under 2, or under 5 if that zero is sharp. The strongest peak of energy loss can lie far higher. Over 8 eV ε₁ often grazes zero, so the plasmon can be many eV wide, and another zero could have counted. Its energy hasn't been tested against measurement."], "structure": {"cell": {"a": 7.442, "b": 4.258, "c": 7.489, "beta": 109.15}, "sites": [["Sn", "2m", 0.2511, 0, 0.7701], ["Sn", "2n", 0.2348, 0.5, 0.2256], ["As", "1a", 0, 0, 0], ["Te", "1f", 0, 0.5, 0.5], ["Te", "1g", 0.5, 0, 0.5], ["Se", "1e", 0.5, 0.5, 0]], "relaxed_in": "r²SCAN+rVV10", "starting_structure": "a calculated one from the Alexandria database"}, "values": {"unscreened_plasma_energy_of_free_electrons_eV": 4.12, "least_unscreened_plasma_energy_over_polarisations_eV": 3.91, "polarisation_of_plasmon_and_onset": "none, as they are those of the mean ε", "lowest_plasmon_eV": 15.3, "interband_onset_eV": null, "reflectance_percent": {"450 nm": 71, "550 nm": 72, "633 nm": 73, "650 nm": 73}, "permittivity_at_633_nm": {"ε1": -18, "ε2": 51}, "interband_ε2": {"0.5 eV": 32, "0.75 eV": 9.6, "1 eV": 10, "1.25 eV": 33, "1.5 eV": 65, "2 eV": 47, "3 eV": 16, "5 eV": 3.1}, "plasmonic_quality_−ε1/ε2_at_633_nm": 0.36, "colour_CIELAB": {"L*": 88, "a*": 1, "b*": 2, "C*": 2}, "sunlight_absorbed_by_an_opaque_piece_percent": 33, "daylight_through_a_10_nm_film_percent": 11, "width_of_hyperbolic_range_eV": 0.0, "absorption_of_a_small_sphere_in_water_um2_per_um3": {"400 to 700 nm": 8.3, "700 to 1350 nm": 1.7}, "mean_interband_ε2_from_800_to_2500_nm": 26}, "ground_state": {"method": "r²SCAN+rVV10", "program": "dft", "energy_above_hull_meV_per_atom": 41, "magnetic_order": "none"}, "notes_on_the_results": {"notes": ["The free electrons' plasma energy is 4.12 eV (4.2 along b, 4.2 at 49° from a and 3.9 at 30° from c). The mean ε₁ first rises through zero at 0.77 eV, but with an ε₂ of 13 that is too damped to count as a plasmon. The lowest zero that is sharp, or has little loss, is the plasmon at 15.30 eV.", "Up to 8 eV, the mean ε₂ of the transitions between bands has local peaks of 70 at 1.6 eV and 4.9 at 7.2 eV. It is already over 1 at 0.3 eV, the lowest energy that is looked at, so no onset is given. A clear window, in which it stays under 1 just above the plasmon, is looked for only where the plasmon lies under 5 eV.", "Between 0.5 and 5 eV, a small sphere of it in water absorbs with its most prominent peak at 0.77 eV, where its cross-section for each volume is 5.9 μm² per μm³ and ε is −1.7 + 11i for the polarisation that absorbs most. By 5 eV that cross-section has risen further, to 171. The sphere's plasmon needs ε₁ near −3.5 and a small ε₂.", "From 0.74 eV to 0.79 eV, ε₁ is negative for one polarisation and positive for another. But to count as hyperbolic it has to be larger in size than ε₂ in both, and no such range is 0.05 eV wide. Within that stretch it comes nearest at 0.77 eV, where ε is −3.8 + 14i along b and 4.8 + 14i at 35° from c."]}, "run_times": {"this_property": ["r²SCAN+rVV10 single point with independent-particle optics (8 atoms, 250 k-points, 122 bands, k·p interpolation between the k-points): 44 s on 16 vCPUs (AMD EPYC)."]}}